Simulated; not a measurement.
{"formula": "PdPt12Zn3", "space_group": "P4/mmm", "property": "plasma frequency and Fermi velocity", "method": {"name": "r²SCAN", "program": "The DFT code and BoltzTraP2 26.3.1", "known_error": "In our tests on 28 metals, its plasma frequencies missed the measured ones by 13% in the median and were mostly too high, most of all in the magnets Fe and FeSn, at 1.7 and 2.6 times the measured."}, "notes": ["BoltzTraP2 interpolated the bands from 3900 irreducible k-points. The sums over the Fermi surface are at 300 K, without spin–orbit coupling. The plasma frequency is Drude's, unscreened. All electrons are taken to have one mean free path λ, which isn't calculated. Correlations that make electrons heavier are left out."], "structure": {"cell": {"a": 3.903, "c": 15.605}, "sites": [["Pd", "1a", 0, 0, 0], ["Pt", "1c", 0.5, 0.5, 0], ["Pt", "1d", 0.5, 0.5, 0.5], ["Pt", "2h", 0.5, 0.5, 0.2514], ["Pt", "4i", 0, 0.5, 0.1282], ["Pt", "4i", 0, 0.5, 0.3755], ["Zn", "1b", 0, 0, 0.5], ["Zn", "2g", 0, 0, 0.2517]], "relaxed_in": "r²SCAN", "starting_structure": "a calculated one from the Alexandria database"}, "values": {"plasma_frequency_eV": 4.8, "rms_fermi_velocity_1e5_m_per_s": 4.03, "resistivity_times_mean_free_path_1e-16_ohm_m2": 9.53, "lowest_plasma_frequency_eV": 4.61, "highest_plasma_frequency_eV": 4.9, "resistivity_times_mean_free_path_along_best_axis_1e-16_ohm_m2": 9.0, "resistivity_times_mean_free_path_along_worst_axis_1e-16_ohm_m2": 10.8}, "ground_state": {"method": "r²SCAN", "program": "dft", "energy_above_hull_meV_per_atom": 0, "magnetic_order": "none"}, "notes_on_the_results": {"notes": ["The plasma frequency is 4.90 eV in the ab plane and 4.61 along c, with a root mean square of 4.80. On their own k-mesh, these sums have 0.81 states per eV and atom at the Fermi level.", "The resistivity times λ is 9.00 × 10⁻¹⁶ Ω m² in the ab plane and 10.8 along c, with a harmonic mean of 9.53."]}, "run_times": {"this_property": ["r²SCAN single point with band energies, 18 runs (16 atoms, 196 k-points): from 9 s (bands at 44 k-points) to 80 s (bands at 650 k-points) on 16 vCPUs, summing to 12 min.", "BoltzTraP2, band interpolation and Boltzmann transport, 5 runs (16 atoms, 14 bands): from 4 s (44 irreducible k-points) to 18 s (1,467 irreducible k-points) on 4 vCPUs (AMD EPYC), summing to 40 s.", "BoltzTraP2, band interpolation and Boltzmann transport (16 atoms, 14 bands, 3,900 irreducible k-points): 75 s on 32 vCPUs (AMD EPYC).", "Together these used 3.8 vCPU-hours."]}}